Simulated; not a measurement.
{"material": "Bi₂Te₂Se on WS₂", "family": "stacked monolayers of unlike semiconductors", "design": {"first": "WS2", "second": "Bi2Te2Se"}, "what": "The band offsets of one monolayer on another. The barrier for an electron is the second sheet's conduction edge less the first's, and for a hole the first's valence edge less the second's. Where a sheet's two faces are of different elements, the one named last faces the other sheet. A polar sheet's free structure may be given either way up. No sheet's stability was tested. Structures are Cartesian, in Å.", "method": "The programs are VASP 6.6.1 (our patched build r9) and our DFT code, both without spin polarisation. Each free sheet is relaxed in r²SCAN+rVV10 in VASP, within its structure type, after a rough relaxation in PBEsol. Its band edges against the vacuum are from HSE06 in VASP, plus a shift by spin–orbit coupling. Its r²SCAN edges, which are given for comparison, are also VASP's, without the coupling. For WS₂, the spin–orbit shift is from r²SCAN in VASP. For Bi₂Te₂Se, the spin–orbit shift is the difference between HSE06's bands with and without the coupling, in our DFT code. That sheet's bands are then interpolated onto a finer k-mesh, with the help of r²SCAN's bands with the coupling, also from our DFT code. A slightly strained common cell gives the spacing, the binding and the dipole that joining makes, which is added to the offsets. The stack is relaxed in r²SCAN+rVV10 in VASP, with no dipole correction. Its binding and dipole are from single points in r²SCAN+rVV10 in our DFT code, with a dipole correction and without spin–orbit coupling. The common cell stands for a twisted or incommensurate stack, on which the spacing and binding depend. The sheets' mixing of states and screening of each other are left out, as are excitons, and an alloy is one ordered cell. The check against measurements used only VASP, with spin–orbit shifts from r²SCAN, so the steps in our DFT code are untested against measurement.", "check_against_measurements": {"summary": "No barrier for electrons was scored against a measurement in this family. Five between dichalcogenides of Mo, W or Pt were missed by 0.07 eV on average (Baranowski 2017, Li 2021, Catanzaro 2023, Zhao 2024, Zhang 2025). The one that was found for another sheet, from MoS₂ into BN, is converted from two measurements for holes that disagree (Xing 2020, Huberich 2026), and the calculation is 1.3 eV under their mean. The barrier for holes failed its check, mostly through doubtful measurements that it missed by up to 2.8 eV, as from WSe₂ into SnS₂ (Zribi 2019). It was 0.4 to 0.5 eV too small into BN from three dichalcogenides (Ulstrup 2019, Sushko 2020, Magorrian 2022), and 0.4 too large from MoSe₂ into PbI₂ (Xiao 2020). From WS₂ into GaS it is 0.97 eV, against 0.58 for stoichiometric GaS and 0.92 for a sulphur-poor film (Lu 2021). The least change below is a guess from those misses. No binding energy was checked.", "properties": {"barrier for electrons": {"bar": "unchecked", "least_change_taken_as_resolved": "0.6 eV"}}, "failed": {"barrier for holes": "an error in a change of 1.12 eV, against a bar of 0.35 and 1.07 for predicting no change, mostly through three doubtful measurements among nine"}}, "caution": "Some of these results are doubtful; see the notes after them.", "first": {"name": "WS2", "formula": "WS2", "structure_type": "trigonal prisms, like MoS₂", "edges_against_the_facing_vacuum_eV": {"r2SCAN": {"valence": -5.894, "conduction": -3.929}, "HSE06": {"valence": -6.093, "conduction": -3.777}, "HSE06_with_spin_orbit_shift": {"valence": -5.878, "conduction": -3.834}}, "edges_in_this_cell's_zone": ["K", "K"], "gap_eV": 2.044, "least_direct_gap_eV": 2.044, "vacuum_rise_from_far_to_facing_side_eV": -0.0, "before_relaxing": {"symbols": ["S", "W", "S"], "cell": [[3.1702, 0.0, 0.0], [-1.5851, 2.745474, 0.0], [0.0, 0.0, 17.166287]], "positions": [[0.0, 1.830316, 7.0], [0.0, 0.0, 8.583144], [0.0, 1.830316, 10.166287]]}, "relaxed": {"symbols": ["S", "W", "S"], "cell": [[3.173337, 0.0, 0.0], [-1.586668, 2.74819, 0.0], [0.0, 0.0, 17.126216]], "positions": [[-0.0, 1.832127, 7.0], [-0.0, 0.0, 8.563108], [-0.0, 1.832127, 10.126216]]}}, "second": {"name": "Bi2Te2Se", "formula": "Bi2Te2Se", "structure_type": "five planes, like Bi₂Te₃", "edges_against_the_facing_vacuum_eV": {"r2SCAN": {"valence": -5.644, "conduction": -4.463}, "HSE06": {"valence": -5.813, "conduction": -4.451}, "HSE06_with_spin_orbit_shift": {"valence": -5.609, "conduction": -5.103}}, "edges_in_this_cell's_zone": ["0.14 Å⁻¹ from Γ", "Γ"], "gap_eV": 0.506, "least_direct_gap_eV": 0.747, "vacuum_rise_from_far_to_facing_side_eV": 0.0, "before_relaxing": {"symbols": ["Te", "Bi", "Se", "Bi", "Te"], "cell": [[4.5, 0.0, 0.0], [-2.25, 3.897114, 0.0], [0.0, 0.0, 19.19308]], "positions": [[0.0, 0.0, 7.0], [0.0, 2.598076, 8.5], [2.25, 1.299038, 9.59654], [0.0, 0.0, 10.69308], [0.0, 2.598076, 12.19308]]}, "relaxed": {"symbols": ["Te", "Bi", "Se", "Bi", "Te"], "cell": [[4.287766, 0.0, 0.0], [-2.143883, 3.713314, 0.0], [0.0, 0.0, 21.246226]], "positions": [[0.0, 0.0, 7.0], [0.0, 2.475543, 8.760946], [2.143883, 1.237771, 10.623113], [-0.0, 0.0, 12.48528], [0.0, 2.475543, 14.246226]]}}, "alignment": "type I, with both carriers lowest in Bi₂Te₂Se", "barriers_from_first_into_second_eV": {"electron": -1.296, "hole": -0.242}, "stack": {"principal_strains": [[0.0108, 0.0108], [-0.0104, -0.0104]], "spacing_A": 3.515, "rigid_binding_meV_per_A2": 14.94, "rise_of_second_sheet_by_the_dipole_eV": -0.027, "before_relaxing": {"symbols": ["S", "W", "S", "S", "W", "S", "S", "W", "S", "S", "W", "S", "S", "W", "S", "S", "W", "S", "S", "W", "S", "Te", "Bi", "Se", "Bi", "Te", "Te", "Bi", "Se", "Bi", "Te", "Te", "Bi", "Se", "Bi", "Te", "Te", "Bi", "Se", "Bi", "Te"], "cell": [[8.486171, 0.0, 0.0], [4.243086, 7.34924, 0.0], [0.0, 0.0, 27.864442]], "positions": [[8.486172, 4.899493, 7.0], [7.273862, 6.299349, 8.563108], [8.486172, 4.899493, 10.126216], [3.030776, 3.849602, 7.0], [10.304637, 5.249457, 8.563108], [3.030776, 3.849602, 10.126216], [6.061551, 2.799711, 7.0], [4.849241, 4.199566, 8.563108], [6.061551, 2.799711, 10.126216], [9.092327, 1.749819, 7.0], [7.880016, 3.149674, 8.563108], [9.092327, 1.749819, 10.126216], [3.636931, 0.699928, 7.0], [2.424621, 2.099783, 8.563108], [3.636931, 0.699928, 10.126216], [10.910792, 6.999276, 7.0], [5.455396, 1.049891, 8.563108], [10.910792, 6.999276, 10.126216], [5.455397, 5.949385, 7.0], [0.0, 0.0, 8.563108], [5.455397, 5.949385, 10.126216], [2.431543, 3.84462, 20.864442], [4.553086, 2.619747, 19.103496], [2.431543, 1.394874, 17.241329], [2.431543, 3.84462, 15.379162], [4.553086, 2.619747, 13.618216], [6.674629, 3.84462, 20.864442], [8.796171, 2.619747, 19.103496], [6.674628, 1.394874, 17.241329], [6.674629, 3.84462, 15.379162], [8.796171, 2.619747, 13.618216], [0.31, 0.17, 20.864442], [6.674629, 6.294367, 19.103496], [4.553086, 5.069494, 17.241329], [0.31, 0.17, 15.379162], [6.674629, 6.294367, 13.618216], [4.553085, 0.17, 20.864442], [10.917715, 6.294367, 19.103496], [8.796171, 5.069494, 17.241329], [4.553085, 0.17, 15.379162], [10.917715, 6.294367, 13.618216]]}, "relaxed": {"symbols": ["S", "W", "S", "S", "W", "S", "S", "W", "S", "S", "W", "S", "S", "W", "S", "S", "W", "S", "S", "W", "S", "Te", "Bi", "Se", "Bi", "Te", "Te", "Bi", "Se", "Bi", "Te", "Te", "Bi", "Se", "Bi", "Te", "Te", "Bi", "Se", "Bi", "Te"], "cell": [[8.486171, 0.0, 0.0], [4.243086, 7.34924, 0.0], [0.0, 0.0, 27.920638]], "positions": [[8.485579, 4.900726, 7.010002], [7.271988, 6.299014, 8.562855], [8.487126, 4.899423, 10.119814], [3.031, 3.849578, 7.007454], [10.304274, 5.251015, 8.559392], [3.030091, 3.851187, 10.116265], [6.062425, 2.800819, 7.004932], [4.848925, 4.19805, 8.55966], [6.066145, 2.798797, 10.111538], [9.095009, 1.750856, 7.001187], [7.882756, 3.148709, 8.558674], [9.09431, 1.739125, 10.102197], [3.635051, 0.699038, 7.007023], [2.425624, 2.099535, 8.559131], [3.636911, 0.701689, 10.116205], [10.907853, 6.999747, 7.0], [5.454106, 1.0523, 8.555091], [10.912871, 7.008378, 10.097299], [5.456751, 5.945621, 7.003355], [-0.000296, -0.00134, 8.547844], [5.445016, 5.948751, 10.108446], [2.432181, 3.844745, 20.920122], [4.553641, 2.619604, 19.14376], [2.430724, 1.390461, 17.273076], [2.432748, 3.844898, 15.409165], [4.549235, 2.619648, 13.619081], [6.674676, 3.843859, 20.920209], [8.795448, 2.619375, 19.142372], [6.677416, 1.395878, 17.271918], [6.675554, 3.845111, 15.4048], [8.792027, 2.629914, 13.62775], [0.309749, 0.170035, 20.920638], [6.675075, 6.295235, 19.141561], [4.55089, 5.072406, 17.273162], [0.311977, 0.16963, 15.406919], [6.683764, 6.297218, 13.621625], [4.552954, 0.170496, 20.920236], [10.918957, 6.294208, 19.142283], [8.793594, 5.069851, 17.273783], [4.550778, 0.170055, 15.406058], [10.917906, 6.282176, 13.63197]]}}, "notes_on_the_results": {"warnings": ["One barrier is too near zero for this method to settle the type of alignment."]}, "run_times": ["HSE06 bands of a free sheet in our DFT code, on 12×12 k-points (5 atoms): 20 s on 16 vCPUs (Intel Xeon).", "HSE06 bands of a free sheet with spin–orbit coupling in our DFT code, on 12×12 k-points (5 atoms): 940 s on 16 vCPUs (Intel Xeon).", "r²SCAN bands of a free sheet with spin–orbit coupling in our DFT code, on 24×24 k-points (5 atoms): 44 s on 16 vCPUs (AMD EPYC).", "single point in r²SCAN+rVV10, in our DFT code, 3 runs (20 to 41 atoms): 19 to 26 s each on 8 vCPUs (AMD EPYC)."]}